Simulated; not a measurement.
{"formula": "Ta2GaC", "space_group": "P6_3/mmc", "property": "surface energy and work function", "of": {"face": "(1 0 -1 0)", "termination": "half a plane of C, with Ta2Ga at 0.90 Å beneath it as cut"}, "method": {"name": "r²SCAN on a slab", "program": "dft", "known_error": "In our r²SCAN tests, work functions were 0.2 eV too low on average and up to 0.7 (37 faces of 16 crystals), and five elements' mean surface energies within 21% of measurement; compounds' are untested."}, "notes": ["The surface stress is rough: in our test on one face of a metal, it went from 0.8 to 1.9 N/m with the mesh and the thickness.", "The cut leaves half of one plane on each side, and a face that ends in a whole plane can have very different values.", "The cut breaks 23.7 Ta–Ta (3.05 to 3.11 Å), 14.2 Ta–C (2.18 Å), 9.5 Ga–Ga (3.11 Å) and 9.5 Ta–Ga (2.81 Å) bonds per nm², for the two new faces together.", "The slab is bare and stoichiometric. A learned potential (PET-OMat) chose its cut and starting positions, from which r²SCAN relaxed it. A reconstruction may have been missed, and no other thickness was tried.", "The values leave out spin–orbit coupling."], "structure": {"cell": {"a": 3.105, "c": 13.572}, "sites": [["Ta", "4f", "1/3", "2/3", 0.5909], ["Ga", "2c", "1/3", "2/3", 0.25], ["C", "2a", 0, 0, 0]], "relaxed_in": "r²SCAN", "starting_structure": "a calculated one from the Materials Project", "slab": {"atoms": 64, "thickness_A": 10.8, "surface_cell": {"a": 6.21, "b": 13.57, "gamma": 90.0}}}, "values": {"surface_energy_J_per_m2": 2.63, "work_function_eV": 4.64, "tensile_surface_stress_averaged_over_directions_N_per_m": 1.4, "outer_atoms_move_out_from_slab_middle_A": {"C": -0.13}}, "ground_state": {"method": "r²SCAN", "program": "dft", "energy_above_hull_meV_per_atom": 0, "magnetic_order": "none"}, "notes_on_the_results": {"notes": ["Another cut of this face gives 2.78 J/m², as the mean of its two sides."]}, "run_times": {"this_property": ["The learned potential PET-OMat, screening and relaxations of candidate slabs, 3 runs (at most 112 atoms): from 46 s (1 face) to 3.0 min (13 faces) on 16 vCPUs (Intel Xeon), summing to 4.6 min.", "r²SCAN relaxation in a fixed cell (8 atoms, 144 k-points, cell with vacuum, 4 steps): 21 s on 4 vCPUs (AMD EPYC).", "r²SCAN relaxation in a fixed cell, 4 runs (cell with vacuum): from 3.7 min (32 atoms, 36 k-points, 5 steps) to 11 min (64 atoms, 18 k-points, 5 steps) on 16 vCPUs, summing to 27 min.", "r²SCAN single point, 4 runs (8 atoms): from 12 s (1,620 k-points) to 1.7 min (1,800 k-points) on 4 vCPUs (Intel Xeon), summing to 3.5 min.", "r²SCAN single point, 6 runs: from 34 s (16 atoms, 900 k-points) to 2.6 min (64 atoms, 36 k-points, cell with vacuum) on 16 vCPUs, summing to 8.9 min.", "Together these used 11 vCPU-hours.", "These runs were for 5 cuts of its faces together."]}}